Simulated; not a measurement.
{"formula": "Ni5CuZn2", "space_group": "Pbam", "property": "magnetocrystalline anisotropy and orbital moments", "method": {"name": "r²SCAN with spin–orbit coupling, in the projected form, by second variation, summed by tetrahedra, without the spins' canting", "program": "dft", "known_error": "On 20 ferromagnetic metals in our tests, given their measured structures and orders, it had the measured easy direction for 16 and the anisotropy constant within a factor of two for 10, but another order can reverse its sign. r²SCAN has no unique form for spins that can tilt. On 60 random magnets with small cells, in the DFT code but with smearing, older PAW data and coarser k-meshes, the spin–orbit part in its multicollinear form, which we trust less, differed from the projected form's by a median of 21%, and had the other sign for 6."}, "notes": ["The anisotropy is for 0 K, and includes the dipolar energy. We haven't tested the orbital moments against measurements.", "An element's sites are numbered as they come in the structure.", "The remaining notes are on the crystal's structure and ground state.", "r²SCAN can give a metal moments that are too large, or that the real one lacks, and can choose the wrong order."], "caution": "Some of these results are doubtful; see the notes after them.", "structure": {"cell": {"a": 4.993, "b": 9.981, "c": 3.576}, "sites": [["Ni", "2a", 0, 0, 0], ["Ni", "4g", 0.0072, 0.2479, 0], ["Ni", "4h", 0.2463, 0.6262, 0.5], ["Cu", "2c", 0, 0.5, 0], ["Zn", "4h", 0.2444, 0.8744, 0.5]], "relaxed_in": "r²SCAN", "starting_structure": "a calculated one from the Alexandria database"}, "values": {"anisotropy_constant_MJ_per_m3": 0.089, "anisotropy_energy_meV_per_magnetic_atom": 0.0099, "easy_axis": "c", "hard_axis": "a", "direction_is_clear_of_the_k_point_error": false, "spin_magnetisation_T": 0.28, "orbital_moments_μB": {"spins along c": {"Ni1": 0.039, "Ni2": 0.036, "Ni3": 0.034}, "spins along b": {"Ni1": 0.038, "Ni2": 0.038, "Ni3": 0.028}}}, "ground_state": {"method": "r²SCAN", "program": "dft", "energy_above_hull_meV_per_atom": 32, "magnetic_order": "ferromagnetic"}, "notes_on_the_results": {"notes": ["Spin–orbit coupling is added to the collinear state by second variation. In r²SCAN the spin moments within atomic spheres are Ni1 0.47, Ni2 0.53, Ni3 0.44, Cu 0.03 μB.", "The easiest direction comes out as c. Spins along b cost 0.0099 meV per magnetic atom more, and along a, the hardest, 0.0493. The barrier between the first two is K = 0.089 MJ/m³, to within about 0.053 from the k-points and how they are summed. K is too near its error, so which direction is easier isn't settled.", "In meV per magnetic atom, the energy along b less that along c is made of +0.0076 from spin–orbit coupling in second variation with smearing, +0.0020 from removing the smearing and +0.0003 from the dipolar fields between the atoms (without a sample's shape). Half the change in each element's spin–orbit energy is Ni +0.0104, Cu −0.0023, Zn −0.0008. That splits what two elements cause together equally between them, and would add up to the first part if second order were exact.", "Orbital moments are means over a site's atoms, projected on orthogonalised (Löwdin) atomic orbitals, in second variation, and positive where parallel to the atom's spin.", "The anisotropy field 2|K|/M would be 0.79 T and the hardness 1.18, but no field, magnetic hardness or energy product is given as a value, since K's sign isn't settled.", "The dipolar part is summed over the spin density of the run without spin–orbit coupling. It leaves out each atom's field on itself, taking an atom to be all the points that lie nearest to it.", "In its projected form, r²SCAN sees the spin density only along the direction that is being tested, so a tilt of the spins away from that direction has no exchange field. Symmetry lets the spins cant when they lie along some of these directions. The projected form leaves out the energy of that canting, which can exceed the whole anisotropy, and reverse its sign.", "The finest k-mesh has 1,728 points. The directions' energies are summed on it by tetrahedra, which have no smearing but converge more slowly with the k-mesh. The density, the spin and orbital moments and the elements' shares have a Gaussian smearing of 0.1 eV. The PAW data and the cutoff, of 528 eV, are the defaults of the DFT code."]}, "run_times": {"this_property": ["r²SCAN single point (16 atoms, 216 k-points, spin-polarised): 26 s on 8 vCPUs (Intel Xeon).", "NumPy and SciPy, dipolar sum over the spin density: 5 s on 8 vCPUs (Intel Xeon).", "r²SCAN single point with force-theorem magnetic anisotropy, continued from the converged state (16 atoms, 216 k-points, 1,728-point k-mesh for the non-self-consistent bands, spin-polarised): 5.1 min on 8 vCPUs (Intel Xeon).", "Together these used 45 vCPU-minutes."]}}